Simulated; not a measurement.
{"formula": "Al2CS", "space_group": "P-4m2", "property": "point defect", "of": {"defect": "C vacancy"}, "method": {"name": "r²SCAN supercell at one k-point, searched from several starting structures in PBEsol, corrected for its size, and set against HSE06's band edges", "program": "VASP 6.6.1, with our DFT code for the band edges and the permittivity, and pydefect 0.10.1 for the correction", "known_error": "Seven anion vacancies' levels were 0.6 eV from measured ones on average; formation energies were 0.5 eV off for Schottky and Frenkel pairs, nearly all in halides, and a like calculation of neutral oxygen vacancies was 0.8 eV off."}, "notes": ["Charges from +4 to +2 were calculated, in a supercell of 64 atoms whose images lie 10.3 Å apart. There, at one mean-value k-point, away from Γ, VASP relaxed seven defect structures with PBEsol, and then, with r²SCAN, the best at each charge that the defect held. A relaxation stops, often at its first step in the second functional, once it is predicted to gain under 4 meV more in the first or 8 meV in the second, and that gain is counted. One that runs out of steps may have up to 50 meV left. The size correction (after Kumagai and Oba) uses a static permittivity of 9.4 to 11.0 by axis.", "Aligned by the mean electrostatic potential, HSE06's valence-band top lies 0.46 eV below r²SCAN's, and its conduction-band bottom 0.08 eV below r²SCAN's, whose gap is 0.80 eV with the supercell's settings. Unless it is said below, a deep level stays put while those edges move, so its depth changes by that edge's shift."], "caution": "Some of these results are doubtful; see the notes after them.", "structure": {"cell": {"a": 3.443, "c": 5.131}, "sites": [["Al", "2g", 0, 0.5, 0.1885], ["C", "1a", 0, 0, 0], ["S", "1c", 0.5, 0.5, 0.5]], "relaxed_in": "r²SCAN", "starting_structure": "a calculated one from the Open Quantum Materials Database"}, "values": {"host_band_gap_eV": 1.19, "stable_charges": [4, 2], "further_charges_may_be_stable": true, "transition_levels": [{"charges": "+4/+2", "above_valence_band_eV": 0.16, "below_conduction_band_eV": 1.02}], "formation_energy_with_fermi_level_at_valence_band_top_eV": {"+4": -0.89, "+3": -0.62, "+2": -0.57}, "formation_energy_with_fermi_level_in_mid_gap_eV": 0.61, "growth_for_these_energies": {"favours_the_defect": "most", "chemical_potentials_from_elements_at_0_K_eV": {"C": -0.51}, "in_equilibrium_with": ["the phases into which the crystal would decompose, in its place", "elemental Al", "solid Al₄C₃ from the Materials Project"]}, "opposite_growth": {"chemical_potentials_from_elements_at_0_K_eV": {"C": 0.0}, "in_equilibrium_with": ["the phases into which the crystal would decompose, in its place", "elemental C"], "adds_to_formation_energy_eV": 0.51}, "capture_of_a_carrier": {"charge_before": 4, "captures": "electron", "zero_phonon_line_eV": 0.92, "relaxation_energy_eV": 0.74, "mean_phonon_energy_meV": 28, "huang_rhys_factor": 26.6, "classical_barrier_to_nonradiative_capture_eV": 0.01, "emission_peak_if_radiative_eV": null, "emission_width_at_300_K_eV": null}}, "ground_state": {"method": "r²SCAN", "program": "our DFT code", "energy_above_hull_meV_per_atom": 48, "magnetic_order": "none"}, "notes_on_the_results": {"notes": ["The level (+4/+2) takes more than one electron at once (negative U), and there the charge +3 lies 0.11 eV higher.", "At a charge of +4, its 4 nearest Al (at first 1.97 Å away) move about 0.8 Å outwards. At a charge of +2, its 4 nearest Al (at first 1.97 Å away) move about 0.25 Å outwards.", "These energies put the crystal 25 meV per atom above its competing phases of other formulas, which is within the functional's error, so it is taken as level with them, which narrows the chemical potentials' range or fixes them.", "At a charge of +4 the defect can capture an electron from the conduction-band bottom, which frees 0.92 eV. The atoms then move, by 3.3 amu^½ Å in mass-weighted distance, and give 0.74 eV to phonons, so the emission peaks at 0.18 eV. Of that relaxation, 0.05 eV is the correction for the cell's size, mostly for the ions' polarisation beyond it. The motion and its forces are only those within the cell. By the forces that set off that motion, the phonons' mean energy is 28 meV, and so the Huang–Rhys factor is 27. That makes the band 0.34 eV wide at half its height in the cold, and 0.48 eV at 300 K. The two states' parabolas cross 0.01 eV up, which is the classical barrier to capture without light. Any error in HSE06's gap passes into these energies. This capture is at the level (+4/+3), 0.27 eV above the valence-band top and 0.92 eV below the conduction-band bottom. That isn't among the levels above, since the state at a charge of +3 misses being stable by 0.11 eV where it comes nearest. In that state, with one unpaired electron, its 4 nearest Al (at first 1.97 Å away) move about 0.5 Å outwards. Stiff modes rule the phonons' mean energy, so the Huang–Rhys factor is a lower bound. By these energies so much of what the capture frees goes to phonons that it would hardly give light, so its peak and width are only for information. In our tests in GaN, this method's emission peaks were 0.15 to 0.9 eV too low.", "No run was made at a negative charge, since the search stops where PBEsol shows no level of the defect's own for more electrons, so such a state isn't ruled out. That near the valence-band top, and at so high a charge, (+4/+2) may not lie in the gap at all, given the error of the correction for the cell's size. No search was made for a distortion that traps its electron on the host's atoms, and one so light is taken to stay free.", "With the Fermi level at the valence-band top, S on C's site and a distant vacancy of S together cost 2.1 eV less, so there this vacancy may turn into such a pair. No charge more negative than +2 was calculated. The defect may rearrange again to take more carriers, so which of those are stable isn't known.", "These numbers aren't settled, and are only for information. With the Fermi level at the valence-band top, the formation energy came out at 0.46 eV at a charge of +1 and 1.61 eV at 0. Counted from the valence-band top, the runs put the level (+2/+1) at 1.04 eV and the level (+1/0) at 1.15 eV.", "With the Fermi level less than 0.29 eV above the valence-band top its energy is below zero, so it would form until it had pushed the Fermi level back.", "The size correction reaches 2.6 eV, so the energy at a charge of +4 is less sure. The level (+4/+2) lies inside r²SCAN's own valence band, and would leave the gap if it moved with that edge to HSE06's.", "The remaining notes are on the crystal's structure and ground state.", "The crystal lies 48 meV per atom above another structure of this formula, one from OQMD in space group I-42d.", "At its size, the gap in r²SCAN is typically 20 to 40% too narrow, by our tests, and can be under half the real one."]}, "run_times": {"this_property": ["Our DFT code, r²SCAN single point (4 atoms, 150 k-points): 5 s on 4 vCPUs (Intel Xeon).", "Our DFT code, HSE06 single point with band energies (4 atoms, 256 k-points, bands at 1 k-point): 13 s on 16 vCPUs (Intel Xeon).", "Our DFT code, r²SCAN single point with band energies (4 atoms, 432 k-points, bands at 4 k-points): 8 s on 4 vCPUs (Intel Xeon).", "Our DFT code, r²SCAN DFPT Γ-point phonons, permittivity and Born charges with their ground state (4 atoms, 256 k-points, further k-points of its own for the field's response): 20 s on 4 vCPUs (AMD EPYC).", "pydefect, finite-size charge corrections, 12 runs: 2 to 3 s each on 4 vCPUs (AMD EPYC), summing to 27 s.", "Its runs, timed or not, include those on the perfect crystal, and any on an element, but not those behind its hull of competing phases."]}}